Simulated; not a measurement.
{"formula": "Rb3Na2CuF9", "space_group": "P-3m1", "property": "relaxed structure and formation energy", "method": {"name": "r²SCAN", "program": "dft", "known_error": "On oxides and halides in our tests, it missed measured formation enthalpies by 0.07 eV per atom and volumes by 1% on average. Its competing phases and elements may have used any of our builds. Put on one zero, their energies agreed within 0.13 meV per atom in nine of ten, but about one magnetic run in fifty ended in another state."}, "notes": ["A learned potential took the relaxation's first steps, and DFT finished it. No distortion of lower symmetry was looked for, except any that an order of spins or orbitals brings, so the crystal may be unstable against one.", "The hull is built from a list of measured and predicted phases of these elements, in the same method. Most of those were relaxed by a learned potential and then loosely by DFT, which in a few left the potential's cell as it was.", "In our tests the cohesive energies of 22 transition metals missed by 0.4 eV per atom on average, and a compound carries its elements' errors in proportion.", "The states at the Fermi level are averaged over about 0.1 eV.", "A label such as Rb1 counts that element's sites, in the structure's order.", "The formation energy is relative to bcc Rb, bcc Na, fcc Cu and F₂ molecules.", "Our list of phases has no other structure of this formula, so none was compared.", "Without a U, r²SCAN can turn an insulating oxide or halide with moments into a metal.", "r²SCAN can give a metal moments that are too large, or that the real one lacks, and can choose the wrong order."], "structure": {"cell": {"a": 5.916, "c": 7.499}, "sites": [["Rb", "1a", 0, 0, 0], ["Rb", "2d", "1/3", "2/3", 0.3227], ["Na", "2d", "1/3", "2/3", 0.8106], ["Cu", "1b", 0, 0, 0.5], ["F", "3e", 0.5, 0, 0], ["F", "6i", 0.1503, 0.8497, 0.6442]], "relaxed_in": "r²SCAN", "before_relaxation": {"source": "a calculated one from the Alexandria database", "space_group": "P-3m1", "cell": {"a": 6.076, "c": 7.601}, "sites": [["Rb", "1a", 0, 0, 0], ["Rb", "2d", "1/3", "2/3", 0.3139], ["Na", "2d", "1/3", "2/3", 0.8169], ["Cu", "1b", 0, 0, 0.5], ["F", "3e", 0.5, 0, 0], ["F", "6i", 0.1488, 0.8512, 0.6439]]}}, "values": {"formation_energy_eV_per_atom": -2.5, "energy_above_hull_meV_per_atom": 34, "cohesive_energy_eV_per_atom": 3.58, "band_gap_eV": 0.0, "states_at_fermi_level_per_eV_per_atom": 0.73, "unenhanced_sommerfeld_coefficient_mJ_per_K2_per_mol_of_atoms": 1.73, "density_g_per_cm3": 3.92, "volume_Å3_per_atom": 15.15, "magnetic_order": "ferromagnetic", "kind_of_order_is_decided_in_this_method": true, "net_moment_μB_per_formula_unit": 2.64, "dimensions_of_bonding": 3, "is_polar": false, "nearest_neighbours_Å": {"Cu–F": 1.88, "Na–F": 2.22, "Rb–F": 2.96}, "neighbours": {"Rb1": "12 F (6 at 2.96 and 6 at 3.08 Å) [RbF₁₂ cuboctahedron]", "Rb2": "12 F (3 at 2.96, 6 at 2.97 and 3 at 3.05 Å) [RbF₁₂ cuboctahedron]", "Na": "6 F (3 at 2.22 and 3 at 2.25 Å) [NaF₆ octahedron, angles 84 to 92°]", "Cu": "6 F at 1.88 Å [CuF₆ octahedron]", "F1": "2 Na at 2.22 Å (180° apart) and 4 Rb at 2.96 Å", "F2": "1 Cu at 1.88 Å, 1 Na at 2.25 Å and 4 Rb (2 at 2.97, 1 at 3.05 and 1 at 3.08 Å)"}, "shortest_distances_of_other_pairs_Å": {"Rb–Na": 3.56, "Rb–Cu": 3.67}, "lowest_mixture_of_other_formulas": [{"formula": "Rb2NaCuF6", "space_group": "Fm-3m", "share_of_atoms": 0.667, "formation_energy_eV_per_atom": -2.599, "structure_is_from": "the Materials Project"}, {"formula": "RbF2", "space_group": "I4/mmm", "share_of_atoms": 0.2, "formation_energy_eV_per_atom": -2.038, "structure_is_from": "Alexandria"}, {"formula": "NaF", "space_group": "Fm-3m", "share_of_atoms": 0.133, "formation_energy_eV_per_atom": -2.951, "structure_is_from": "the Materials Project"}], "energy_above_that_mixture_meV_per_atom": 34}, "notes_on_the_results": {"notes": ["Through its 6 F, Na shares corners with 3 Na (Na–F–Na 180°) and 3 Cu. Through its 6 F, Cu shares corners with 6 Na. That count leaves out Rb.", "Its Fermi level lies less than 0.1 eV below a gap of about 1.9 eV, with 1 hole between them for every 15 atoms."]}, "run_times": {"relaxation_and_ground_state": ["The learned potential PET-MAD, first guess at the structure, which DFT may not use (15 atoms): 12 s on 4 vCPUs (Intel Xeon).", "r²SCAN single point, 4 runs (15 atoms): from 23 s (144 k-points, light settings) to 37 s (4×4×4 k-mesh, spin-polarised) on 4 vCPUs (Intel Xeon), summing to 1.9 min.", "r²SCAN single point, 9 runs (spin-polarised): from 11 s (15 atoms, 100 k-points, light settings) to 2.7 min (30 atoms, 225 k-points) on 16 vCPUs (Intel Xeon), summing to 6.2 min.", "r²SCAN relaxation, 2 runs (spin-polarised): 34 s (15 atoms, 180 k-points, 6 steps) and 1.7 min (30 atoms, 96 k-points, 8 steps) on 16 vCPUs (Intel Xeon).", "r²SCAN single point with band energies, 2 runs (15 atoms, 525 k-points, spin-polarised): 28 s (bands at 19 k-points) and 39 s (bands at 117 k-points) on 16 vCPUs (Intel Xeon).", "Together these used 2.7 vCPU-hours."]}}